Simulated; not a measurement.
{"formula": "Pd6AuGe", "space_group": "P4/mmm", "property": "electric field gradients and quadrupole couplings", "method": {"name": "r²SCAN", "program": "our DFT code", "known_error": "These runs use's own PAW data, which differ from the ground state's."}, "notes": ["The gradients are for atoms at rest. Vzz is the tensor's principal value of largest size. A coupling is the size of eQVzz/h, for the isotope's tabulated quadrupole moment Q (Stone, IAEA, INDC(NDS)-0833, 2021). A site's number counts its element's sites in the structure's order.", "Spin–orbit coupling is left out, which can move the gradients at and beside Au. In our tests it moved some heavy elements' by next to nothing, and Bi's in Bi₂Se₃ by over half."], "caution": "Some of these results are doubtful; see the notes after them.", "structure": {"cell": {"a": 4.035, "c": 7.443}, "sites": [["Pd", "1a", 0, 0, 0], ["Pd", "1b", 0, 0, 0.5], ["Pd", "4i", 0, 0.5, 0.2631], ["Au", "1c", 0.5, 0.5, 0], ["Ge", "1d", 0.5, 0.5, 0.5]], "relaxed_in": "r²SCAN", "starting_structure": "a calculated one from the Alexandria database"}, "values": {"sites": {"Pd1": {"Vzz_1e21_V_per_m2": 3.61, "asymmetry": 0.0, "isotope": "105Pd", "quadrupole_coupling_size_MHz": 57.6, "highest_NQR_line_MHz": 17.3}, "Pd2": {"Vzz_1e21_V_per_m2": -3.15, "asymmetry": 0.0, "isotope": "105Pd", "quadrupole_coupling_size_MHz": 50.3, "highest_NQR_line_MHz": 15.1}, "Pd3": {"Vzz_1e21_V_per_m2": -3.25, "asymmetry": 0.62, "isotope": "105Pd", "quadrupole_coupling_size_MHz": 51.9, "highest_NQR_line_MHz": 14.6}, "Au": {"Vzz_1e21_V_per_m2": 4.6, "asymmetry": 0.0, "Vzz_axis": "along c", "isotope": "197Au", "quadrupole_coupling_size_MHz": 60.9, "highest_NQR_line_MHz": 30.4}, "Ge": {"Vzz_1e21_V_per_m2": -1.93, "asymmetry": 0.0, "isotope": "73Ge", "quadrupole_coupling_size_MHz": 9.15, "highest_NQR_line_MHz": 1.52}}}, "ground_state": {"method": "r²SCAN", "program": "our DFT code", "energy_above_hull_meV_per_atom": 60, "magnetic_order": "none"}, "notes_on_the_results": {"notes": ["By Löwdin's projections in our DFT code, Au's d orbitals hold 9.69 electrons, and dxy + dx²−y² − (dxz + dyz)/2 − dz² is 0.00, with z along the axis of Vzz. These counts move charge from anions to cations, so they compare only between sites with like neighbours, and to about 0.03 electron. A positive imbalance makes Vzz more positive, but uneven p orbitals, which aren't counted, often outweigh it.", "The gradient at Pd1, Pd2 and Pd3 is what is left of large parts that cancel. In our repeats of gradients over 0.3 × 10²¹ V/m² that passed our other checks, our DFT code's and VASP's sizes differed by over a quarter at 3 of 36 sites of Pd.", "The gradient at Au is less sure than the known error says. Those of linear gold(I) were 11 to 38% too small, and those of square-planar gold(III) up to 1.9 mm/s off, most of all where the measured one is near zero.", "At Pd1, Pd2, Pd3 and Ge, a coarser mesh of k-points may change the gradient by up to a quarter, or by 0.04 × 10²¹ V/m² where it is small."]}, "run_times": {"this_property": ["Our DFT code, r²SCAN single point with electric field gradients (8 atoms, 3,200 k-points): 2.0 min on 4 vCPUs (Intel Xeon).", "Our DFT code, r²SCAN single point with electric field gradients on a coarser k-mesh as a check (8 atoms, 1,452 k-points): 55 s on 4 vCPUs (Intel Xeon).", "Our DFT code, r²SCAN single point (8 atoms, 720 k-points): 27 s on 4 vCPUs (AMD EPYC).", "Together these used 14 vCPU-minutes."]}}